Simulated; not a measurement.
{"formula": "Ti3Au4Al", "space_group": "I4/mmm", "property": "orbital make-up of the electronic states", "method": {"name": "r²SCAN, with Löwdin's projections of the states", "program": "our DFT code", "known_error": "In our tests on 61 crystals, our DFT code and VASP agreed within 0.05 eV on a centre and 1 point on a share nine times in ten, but another choice of orbitals often changes a share by 10 to 60% of itself, and typically moves a centre by 0.1 eV, or by 0.3 for an early metal's d and 0.7 for a metal's p."}, "notes": ["Our DFT code projects the states on free atoms' orbitals, made orthogonal by Löwdin's method, and our own script averages over energy, so counts and shares are approximate.", "A shell's centre is the mean energy of the middle 80% of its filled states, over all its element's atoms, and its marks are the means around their 10% and 90% points. Its count includes its share of the bonds, so a formally empty shell has one too.", "Energies are from the Fermi level, and states are counted down to −12 eV, or −17 for Ti 3d and Al 3p. A shell may have gaps between its marks, so its centre is a mean and needn't be a level. Weight in a distant band can pull a mark far out, and the centre too.", "Densities of states are of both spins, and are converged to about 5%, except beside narrow peaks and in dips. Those at the Fermi level are averaged over about 0.1 eV, so beside a steep edge they take in its tail.", "The rest of the states lies in shells that aren't named, such as most elements' outer s, or in no orbital, as between the atoms. Most metals' empty p shells aren't projected on, so their neighbours' counts and shares take in part of that weight.", "These states are calculated without spin–orbit coupling, which would split Au 5d.", "The remaining notes are on the crystal's structure and ground state.", "r²SCAN can give a metal moments that are too large, or that the real one lacks, and can choose the wrong order."], "structure": {"cell": {"a": 4.416, "c": 13.8}, "sites": [["Ti", "2a", 0, 0, 0], ["Ti", "4e", 0, 0, 0.2553], ["Au", "8g", 0, 0.5, 0.1168], ["Al", "2b", 0, 0, 0.5]], "relaxed_in": "r²SCAN", "starting_structure": "a calculated one from the Alexandria database"}, "values": {"filled_shells": {"Ti 3d": {"electrons_per_atom": 2.9, "centre_eV": -1.86, "lower_mark_eV": -5.9, "upper_mark_eV": -0.3}, "Au 5d": {"electrons_per_atom": 9.6, "centre_eV": -5.4, "lower_mark_eV": -6.6, "upper_mark_eV": -3.8}, "Al 3p": {"electrons_per_atom": 2.7, "centre_eV": -4.15, "lower_mark_eV": -7.5, "upper_mark_eV": -0.6}}, "states_at_the_fermi_level_per_eV_per_atom": 0.43, "mean_states_per_eV_per_atom_in_ranges_from_the_fermi_level": {"−1.5 to 0 eV": 0.7, "−0.3 to 0 eV": 0.63, "0 to 0.3 eV": 0.53, "0 to 1.5 eV": 1.05}, "shares_at_the_fermi_level_percent": {"Ti 3d": 71, "Au 5d": 10, "Al 3p": 6, "the rest": 13}, "states_at_the_fermi_level_per_eV_per_atom_of_its_element": {"Ti 3d": 0.81, "Au 5d": 0.085, "Al 3p": 0.2}}, "ground_state": {"method": "r²SCAN", "program": "our DFT code", "energy_above_hull_meV_per_atom": 58, "magnetic_order": "ferromagnetic"}, "notes_on_the_results": {"notes": ["Within 1.5 eV of the Fermi level the density of states, per eV and atom and averaged over about 0.1 eV, is highest (1.47) at +1.10 eV. Within 1.5 eV of the Fermi level it is lowest (0.43) at the Fermi level."]}, "run_times": {"this_property": ["Our DFT code, r²SCAN single point with density of states (8 atoms, 9×9×9 k-mesh, 16×16×16 k-mesh for the density of states, spin-polarised): 22 s on 16 vCPUs (AMD EPYC)."]}}